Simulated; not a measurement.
{"formula": "AgGaSe2", "space_group": "I-42d", "property": "the band gap in LAK, TASK, mTASK or HLE17, semilocal stand-ins for a hybrid", "method": {"name": "a meta-GGA made for gaps, starting from the crystal as relaxed in r²SCAN", "program": "VASP 6.6.1", "settings": {"functional": "TASK"}, "run_in": "TASK", "in_general": "Each meta-GGA is self-consistent on the ground state's structure and magnetic order, without spin–orbit coupling. In our tests against measured gaps, mean errors for s–p semiconductors and wide-gap insulators were: TASK +0.1 and −0.5 eV, mTASK +0.4 and +0.5, LAK −0.2 and −2.4, HLE17 −0.3 and −1.7, and r²SCAN −0.6 and −2.5. All were low for oxides with empty d shells, and TASK averaged −0.7 in oxides and fluorides. VASP gives the levels, and our own scripts find the band edges. Any check in GPAW calls Libxc through a wrapper of our own for LAK and HLE17, and makes some of its PAW files afresh."}, "values": {"band_gap_in_TASK_in_eV": 1.53, "excess_of_the_least_direct_gap_over_the_band_gap_in_TASK_in_eV": 0}, "structure": {"cell": {"a": 6.016, "c": 10.995}, "sites": [["Ag", "4a", 0, 0, 0], ["Ga", "4b", 0, 0, 0.5], ["Se", "8d", 0.2823, 0.25, 0.125]], "relaxed_in": "r²SCAN", "starting_structure": "a measured one from the Crystallography Open Database"}, "notes_on_the_results": {"notes": ["Band gap in TASK, by VASP, on the structure that r²SCAN gave: 1.53 eV, direct, at Γ.", "Band gap in r²SCAN itself, by our DFT code in the ground state: 0.84 eV, direct, at Γ."]}, "run_times": {"this_calculation": ["VASP, TASK ground state and band-edge search (8 atoms, 5×5×5 k-mesh): 2.2 min on 16 vCPUs (AMD EPYC)."]}}